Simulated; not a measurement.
{"material": "amorphous SiO₂/largely crystalline HfO₂ with an oxide layer of 75% Y and 25% Ti", "family": "dipole layers between amorphous silica and largely crystalline hafnia", "design": {"dopant": "Ti", "codopant": "Y", "share": 75}, "added_cations_1e14_per_cm2": {"Ti": 1.81, "Y": 5.44}, "method": "Learned potentials made this structure. NEP89 quenched the two films, and PET-MAD relaxed them, and then, with every mass set to 25 u, melted the middle of the stack at 5000 K, held it at 3200 K for 4.5 ps, cooled it to 1400 K in 9 ps and then to 100 K, and relaxed it. r²SCAN at 500 eV (PAW, Γ point, dipole correction) then relaxed it for up to 12 steps, towards 0.12 eV/Å. Atoms tagged 0 stayed where the potentials put them, and those tagged 2 moved as one body. The undoped stacks' and crystalline oxides' values were calculated beforehand in the DFT code, with the same PAW files. A threshold shift is the vacuum step of a blank, which is the same stack with a layer of HfO₂, less this stack's.", "check_against_measurements": "This method missed its check: for six elements, differences between mean shifts were 0.32 V off, where 0.25 was allowed and predicting no change gives 0.44. That supports a large change's direction, and not its size. The other quantities are unchecked. Measured with Ti alone, in other stacks: about +0.25 V for 1 nm of its oxide (Maeng et al., Applied Physics Letters 96, 082905, 2010). Measured with Y alone, in other stacks: −0.14 V for 0.1 nm of its oxide, and −0.22 V for 0.7 nm (Zheng et al., IEEE Transactions on Electron Devices, 2022).", "limits": "There is no silicon channel, gate metal or fixed charge, and the layer was put at the interface by hand. The potentials have no explicit long-range electrostatics. PET-MAD's energies favour large dipoles more than r²SCAN's do, so it probably exaggerates differences between layers. The slab's free faces can set its gap. The melt's height is fixed by an assumed volume for each oxide, which the added thickness mostly repeats.", "note": "This is one small glass. Its step scatters from glass to glass by 0.6 to 1.2 V, depending on the layer, so only the mean of many is a prediction. A state's shares are as the DFT code divides it among the atoms, and another division would give other shares.", "zero_of_the_shifts": "The blank only adds HfO₂ to HfO₂, which should shift nothing, yet its vacuum step lies 0.26 ± 0.05 V from that of the stack with no layer, for an unknown cause. So the zero of these shifts is unsure by about that much, and those from the blank were mostly more negative than the measured ones. This layer's mean shift is negative from the blank and positive from the stack with no layer, so the calculation doesn't show which way it moves a threshold.", "threshold_shift_of_all_cells_V": {"mean": -0.217, "standard_error": 0.07, "cells": 128, "mean_from_the_stack_with_no_layer": 0.047}, "r2SCAN": {"vacuum_step_hafnia_less_silica_eV": -1.637, "slab_gap_eV": 4.264, "highest_filled_state_shares": {"O": 0.95, "Si": 0.03, "Hf": 0.0, "Y": 0.01, "Ti": 0.01}, "lowest_empty_state_shares": {"O": 0.25, "Si": 0.0, "Hf": 0.12, "Y": 0.03, "Ti": 0.59}, "threshold_shift_V": -0.007, "largest_force_left_eV_per_angstrom": 0.087, "dopants": {"Ti": {"effective_coordination_number": 3.98, "oxygen_bond_angstrom": 1.834, "share_of_its_oxygens_on_Si": 0.33, "share_of_its_oxygens_on_Hf": 0.33}, "Y": {"effective_coordination_number": 5.15, "oxygen_bond_angstrom": 2.257, "share_of_its_oxygens_on_Si": 0.26, "share_of_its_oxygens_on_Hf": 0.63}}, "Si_O_Si_bridges": 44, "oxygens_on_one_Si": 8, "O_O_bonds": 0}, "structure_from_the_learned_potentials": {"cell_angstrom": [10.5, 10.5, 29.0], "elements": "O O O O O O Si Si Si O O O Si O Si Si Si Si O O O O O Si O O O Si O O Si O O O Si O O O Si O O Si O O O O O Si Si O Si O O O O O Si O O Si O Si O Si Si Si O O Si O O O O Hf Hf O Hf Hf O O Hf O O O Hf O O O O O O O Hf O Hf O O O O O Hf Hf O O O Hf Hf Hf O Hf O Hf O O O Hf O Hf O O O O O Hf O O O O O Hf O O Hf O Hf O O O Hf O O Hf Hf O Y O O O O Y O O O Y O O Y O O O O Y Ti Y Ti", "tags": "110011000000110100011000011101011011011011000001000010111000010101010111122221121222212121222121212221222112111121121212212111122212111111112212111111111111111111111", "positions_angstrom": [[3.205, 5.274, 10.554], [4.406, 5.719, 12.921], [2.245, 6.961, 5.881], [9.739, 0.756, 5.094], [0.475, 1.294, 10.799], [6.546, 9.961, 10.285], [4.377, 3.445, 6.662], [8.325, 4.834, 6.443], [2.793, 5.748, 6.81], [3.972, 4.904, 6.03], [1.731, 2.239, 8.733], [9.006, 8.667, 5.422], [3.766, 0.229, 14.231], [4.838, 9.848, 15.039], [6.05, 4.673, 8.671], [7.716, 0.008, 11.218], [5.438, 9.182, 6.499], [8.047, 7.608, 6.219], [8.058, 1.578, 6.865], [4.312, 0.648, 10.134], [3.9, 7.504, 10.791], [2.16, 9.079, 7.632], [0.265, 2.458, 6.671], [9.608, 6.411, 8.454], [4.755, 3.789, 8.223], [7.025, 3.798, 9.598], [3.507, 1.56, 18.18], [0.1, 10.238, 10.932], [3.973, 8.956, 5.823], [10.032, 5.419, 12.603], [6.451, 1.424, 6.743], [7.898, 1.644, 11.021], [2.0, 6.721, 12.654], [10.213, 9.863, 7.302], [9.743, 4.806, 11.14], [0.409, 3.808, 10.589], [1.187, 9.284, 5.224], [5.566, 6.03, 9.353], [4.225, 1.699, 11.397], [9.506, 5.06, 7.556], [9.439, 5.927, 10.001], [3.301, 6.327, 11.868], [5.422, 9.258, 8.142], [1.712, 4.614, 7.281], [3.032, 2.526, 6.549], [6.487, 8.022, 6.092], [5.645, 2.652, 6.031], [3.985, 6.373, 9.602], [9.346, 2.083, 6.005], [3.34, 6.514, 8.122], [2.411, 8.58, 6.096], [6.914, 4.845, 7.29], [0.256, 9.987, 12.527], [8.411, 7.38, 7.828], [0.868, 9.398, 9.794], [9.069, 9.904, 10.576], [1.406, 2.515, 10.322], [0.404, 7.352, 8.225], [8.251, 6.157, 5.506], [1.647, 2.975, 7.303], [6.047, 0.08, 5.939], [0.882, 9.791, 14.046], [5.942, 1.275, 8.276], [7.092, 3.032, 11.0], [10.173, 9.781, 5.681], [5.493, 0.009, 9.206], [8.738, 3.546, 5.521], [7.623, 10.278, 12.783], [0.667, 8.96, 8.246], [8.274, 4.037, 11.72], [0.311, 0.55, 14.925], [4.237, 0.91, 12.813], [0.615, 6.465, 16.715], [2.044, 4.416, 22.373], [9.041, 4.41, 22.379], [0.292, 0.274, 22.082], [0.297, 6.999, 23.475], [5.552, 5.526, 18.571], [5.607, 9.466, 20.205], [7.295, 5.525, 22.094], [7.317, 8.059, 19.616], [7.295, 0.276, 22.088], [5.546, 5.856, 23.906], [0.276, 2.996, 21.89], [3.793, 1.746, 23.474], [5.689, 1.603, 16.918], [2.042, 0.606, 23.891], [0.573, 4.477, 18.305], [5.54, 3.044, 23.859], [2.124, 9.405, 20.263], [2.052, 8.299, 23.838], [3.811, 8.248, 21.886], [0.288, 1.748, 23.473], [2.104, 4.183, 20.315], [3.802, 7.002, 23.474], [9.142, 5.525, 15.079], [9.048, 8.297, 23.851], [2.163, 3.738, 16.355], [2.048, 5.86, 23.897], [2.035, 3.046, 23.84], [5.547, 9.661, 22.37], [0.283, 8.066, 19.738], [9.044, 0.601, 23.899], [3.796, 0.276, 22.08], [5.552, 8.298, 23.849], [7.184, 2.974, 19.795], [5.567, 0.396, 18.613], [5.546, 4.41, 22.382], [3.871, 9.541, 18.235], [3.682, 2.922, 19.827], [1.988, 1.666, 20.144], [3.931, 2.738, 16.478], [5.538, 0.601, 23.897], [6.921, 9.362, 17.954], [0.482, 9.389, 18.228], [7.291, 1.748, 23.481], [7.602, 1.312, 18.844], [9.043, 9.66, 22.372], [3.207, 1.456, 15.177], [9.05, 5.854, 23.903], [3.801, 2.997, 21.893], [9.209, 6.939, 19.342], [3.799, 5.523, 22.089], [1.991, 0.241, 18.742], [0.341, 1.53, 18.199], [5.527, 4.268, 20.26], [10.161, 3.044, 14.043], [9.034, 3.044, 23.857], [7.289, 2.994, 21.896], [2.045, 9.665, 22.366], [8.969, 9.387, 20.109], [0.293, 5.522, 22.088], [3.789, 8.044, 19.679], [5.402, 1.772, 20.024], [0.447, 3.109, 19.71], [9.032, 3.784, 20.163], [5.55, 2.72, 11.457], [5.536, 6.94, 20.035], [2.19, 5.618, 17.477], [1.994, 6.98, 19.303], [0.291, 8.247, 21.889], [7.299, 7.001, 23.481], [7.246, 2.77, 16.266], [7.301, 8.246, 21.891], [9.025, 0.008, 17.889], [5.25, 3.961, 15.577], [4.117, 6.858, 17.873], [3.002, 6.052, 15.511], [8.305, 1.015, 16.04], [5.325, 8.372, 16.466], [5.78, 6.742, 15.242], [0.257, 8.466, 14.642], [7.564, 3.02, 14.274], [0.784, 6.49, 14.403], [2.484, 9.777, 13.926], [7.058, 6.735, 17.964], [8.831, 1.082, 13.927], [9.06, 3.454, 16.784], [2.805, 2.49, 11.169], [6.883, 4.009, 18.043], [3.921, 4.198, 18.187], [9.204, 5.564, 17.429], [8.919, 4.308, 13.809], [0.414, 2.52, 16.073], [4.593, 5.575, 14.726]]}, "structure_after_r2SCAN": {"cell_angstrom": [10.5, 10.5, 29.0], "elements": "O O O O O O Si Si Si O O O Si O Si Si Si Si O O O O O Si O O O Si O O Si O O O Si O O O Si O O Si O O O O O Si Si O Si O O O O O Si O O Si O Si O Si Si Si O O Si O O O O Hf Hf O Hf Hf O O Hf O O O Hf O O O O O O O Hf O Hf O O O O O Hf Hf O O O Hf Hf Hf O Hf O Hf O O O Hf O Hf O O O O O Hf O O O O O Hf O O Hf O Hf O O O Hf O O Hf Hf O Y O O O O Y O O O Y O O Y O O O O Y Ti Y Ti", "tags": "110011000000110100011000011101011011011011000001000010111000010101010111122221121222212121222121212221222112111121121212212111122212111111112212111111111111111111111", "positions_angstrom": [[3.176, 5.272, 10.491], [4.398, 5.686, 12.784], [2.245, 6.961, 5.881], [9.739, 0.756, 5.094], [0.362, 1.333, 10.726], [6.394, 9.998, 10.339], [4.377, 3.445, 6.662], [8.325, 4.834, 6.443], [2.793, 5.748, 6.81], [3.972, 4.904, 6.03], [1.731, 2.239, 8.733], [9.006, 8.667, 5.422], [3.672, 0.15, 14.053], [4.741, 9.744, 14.825], [6.05, 4.673, 8.671], [7.63, -0.054, 11.223], [5.438, 9.182, 6.499], [8.047, 7.608, 6.219], [8.058, 1.578, 6.865], [4.196, 0.694, 10.019], [3.888, 7.511, 10.748], [2.16, 9.079, 7.632], [0.265, 2.458, 6.671], [9.608, 6.411, 8.454], [4.755, 3.789, 8.223], [7.019, 3.747, 9.57], [3.46, 1.548, 17.899], [-0.016, 10.279, 10.853], [3.973, 8.956, 5.823], [10.026, 5.412, 12.542], [6.451, 1.424, 6.743], [7.818, 1.612, 11.194], [1.97, 6.726, 12.57], [10.213, 9.863, 7.302], [9.705, 4.809, 11.089], [0.376, 3.836, 10.521], [1.187, 9.284, 5.224], [5.579, 6.021, 9.37], [4.155, 1.707, 11.31], [9.506, 5.06, 7.556], [9.392, 5.956, 9.993], [3.267, 6.333, 11.791], [5.422, 9.258, 8.142], [1.712, 4.614, 7.281], [3.032, 2.526, 6.549], [6.487, 8.022, 6.092], [5.645, 2.652, 6.031], [3.994, 6.371, 9.579], [9.346, 2.083, 6.005], [3.34, 6.514, 8.122], [2.411, 8.58, 6.096], [6.914, 4.845, 7.29], [0.083, 10.068, 12.466], [8.411, 7.38, 7.828], [0.822, 9.414, 9.792], [8.963, 9.958, 10.44], [1.35, 2.527, 10.295], [0.404, 7.352, 8.225], [8.251, 6.157, 5.506], [1.647, 2.975, 7.303], [6.047, 0.08, 5.939], [0.792, 9.766, 13.939], [5.942, 1.275, 8.276], [7.048, 3.016, 10.996], [10.173, 9.781, 5.681], [5.423, 0.024, 9.18], [8.738, 3.546, 5.521], [7.632, 10.096, 12.761], [0.667, 8.96, 8.246], [8.256, 4.038, 11.661], [0.267, 0.499, 14.877], [4.215, 0.864, 12.686], [0.626, 6.441, 16.614], [2.098, 4.341, 22.087], [9.095, 4.335, 22.093], [0.346, 0.2, 21.795], [0.351, 6.924, 23.188], [5.609, 5.469, 18.328], [5.657, 9.391, 19.933], [7.349, 5.45, 21.808], [7.394, 7.982, 19.357], [7.349, 0.201, 21.802], [5.6, 5.781, 23.619], [0.33, 2.921, 21.604], [3.847, 1.672, 23.188], [5.662, 1.534, 16.672], [2.096, 0.532, 23.605], [0.675, 4.268, 17.952], [5.594, 2.969, 23.572], [2.171, 9.324, 19.98], [2.106, 8.224, 23.551], [3.865, 8.174, 21.6], [0.342, 1.673, 23.187], [2.141, 4.1, 20.024], [3.856, 6.926, 23.187], [9.162, 5.499, 14.996], [9.101, 8.222, 23.565], [2.258, 3.798, 15.964], [2.102, 5.785, 23.611], [2.089, 2.971, 23.554], [5.601, 9.586, 22.083], [0.346, 7.99, 19.449], [9.097, 0.526, 23.613], [3.85, 0.201, 21.793], [5.606, 8.223, 23.563], [7.23, 2.883, 19.516], [5.645, 0.305, 18.338], [5.6, 4.336, 22.096], [3.925, 9.502, 17.975], [3.716, 2.851, 19.544], [2.032, 1.562, 19.901], [3.933, 2.683, 16.218], [5.592, 0.526, 23.611], [6.977, 9.266, 17.686], [0.536, 9.307, 17.938], [7.345, 1.672, 23.195], [7.66, 1.234, 18.545], [9.096, 9.586, 22.086], [3.112, 1.361, 15.012], [9.104, 5.779, 23.617], [3.855, 2.922, 21.607], [9.27, 6.844, 19.148], [3.853, 5.448, 21.803], [2.027, 0.166, 18.466], [0.362, 1.439, 17.957], [5.58, 4.188, 19.984], [10.194, 3.012, 13.867], [9.088, 2.97, 23.571], [7.343, 2.919, 21.61], [2.099, 9.59, 22.08], [9.03, 9.316, 19.822], [0.347, 5.447, 21.802], [3.861, 7.994, 19.42], [5.442, 1.698, 19.717], [0.492, 2.992, 19.434], [9.085, 3.716, 19.849], [5.475, 2.733, 11.376], [5.604, 6.868, 19.796], [2.252, 5.591, 17.256], [2.065, 6.894, 19.075], [0.345, 8.172, 21.602], [7.353, 6.926, 23.194], [7.243, 2.672, 16.042], [7.355, 8.171, 21.605], [9.086, -0.076, 17.538], [5.273, 3.891, 15.34], [4.192, 6.819, 17.657], [3.051, 6.162, 15.362], [8.192, 0.897, 15.764], [5.367, 8.296, 16.196], [5.844, 6.625, 15.051], [0.165, 8.431, 14.501], [7.57, 2.99, 14.071], [0.763, 6.466, 14.308], [2.379, 9.735, 13.698], [7.149, 6.633, 17.744], [8.844, 1.055, 13.712], [9.08, 3.311, 16.537], [2.722, 2.492, 11.18], [6.927, 3.932, 17.785], [3.963, 4.147, 17.919], [9.227, 5.416, 17.282], [8.94, 4.273, 13.726], [0.514, 2.528, 15.874], [4.589, 5.518, 14.571]]}, "run_times": ["melt and quench of 2 cells with the learned potential PET-MAD, 64 runs (165 atoms): 2,120 to 9,281 s each on 4 vCPUs (AMD EPYC, Intel Xeon).", "r²SCAN relaxation, 128 runs (165 atoms): 113 to 1,138 s each on 16 vCPUs (AMD EPYC, Intel Xeon).", "HSE06 single point, 4 runs (165 atoms): 720 to 931 s each on 16 vCPUs (Intel Xeon)."]}